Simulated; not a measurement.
{"formula": "Ba2Zn6Sn3", "space_group": "P-62m", "property": "relaxed structure and formation energy", "method": {"name": "r²SCAN", "program": "dft", "known_error": "On alloys and other crystals with few anions or none in our tests, it missed measured formation enthalpies by 0.05 eV per atom and volumes by 1.5% on average. Its competing phases and elements may have used any of our builds. Put on one zero, their energies agreed within 0.13 meV per atom in nine of ten, but about one magnetic run in fifty ended in another state."}, "notes": ["A learned potential took the relaxation's first steps, and DFT finished it. No distortion of lower symmetry was looked for, except any that an order of spins or orbitals brings, so the crystal may be unstable against one.", "The values with spin–orbit coupling rest on a further run, with no atom moved. All the others leave it out.", "The hull is built from a list of measured and predicted phases of these elements, in the same method. Most of those were relaxed by a learned potential and then loosely by DFT, which in a few left the potential's cell as it was.", "The states at the Fermi level are averaged over about 0.1 eV.", "A label such as Zn1 counts that element's sites, in the structure's order.", "The formation energy is relative to bcc Ba, hcp Zn and grey Sn.", "Our list of phases has no other structure of this formula, so none was compared.", "r²SCAN puts grey tin, the reference for Sn, about 0.1 eV per atom too far below white tin, the metal (against the real difference in Mehl et al., arXiv:2010.07168). So a metal's formation energy can be about 0.1 eV too high for each Sn atom, as our fit to measured intermetallics also finds, with a wide scatter. That changes its energy above the hull only where elemental Sn is a competing phase."], "values": {"formation_energy_eV_per_atom": -0.337, "energy_above_hull_meV_per_atom": 82, "cohesive_energy_eV_per_atom": 2.4, "band_gap_eV": 0.0, "states_at_fermi_level_per_eV_per_atom": 0.24, "unenhanced_sommerfeld_coefficient_mJ_per_K2_per_mol_of_atoms": 0.56, "density_g_per_cm3": 6.28, "volume_Å3_per_atom": 24.58, "magnetic_order": "none", "formation_energy_with_spin_orbit_eV_per_atom": -0.338, "band_gap_with_spin_orbit_eV": 0.0, "states_at_fermi_level_with_spin_orbit_per_eV_per_atom": 0.24, "dimensions_of_bonding": 3, "is_polar": false, "nearest_neighbours_Å": {"Zn–Zn": 2.5, "Zn–Sn": 2.71, "Ba–Sn": 3.53}, "neighbours": {"Ba": "6 Sn at 3.53 Å and 9 Zn (3 at 3.58 and 6 at 3.69 Å)", "Zn1": "6 Zn (2 at 2.50 and 4 at 3.16 Å), 2 Sn at 2.72 Å and 2 Ba at 3.58 Å", "Zn2": "3 Sn (2 at 2.71 and 1 at 2.85 Å), 4 Zn at 3.16 Å and 4 Ba at 3.69 Å", "Sn": "5 Zn (2 at 2.71, 2 at 2.72 and 1 at 2.85 Å) and 4 Ba at 3.53 Å"}, "lowest_mixture_of_other_formulas": [{"formula": "BaZn2Sn2", "space_group": "P4/nmm", "share_of_atoms": 0.47, "formation_energy_eV_per_atom": -0.467, "structure_is_from": "the Materials Project"}, {"formula": "BaZn13", "space_group": "Fm-3c", "share_of_atoms": 0.339, "formation_energy_eV_per_atom": -0.216, "structure_is_from": "the Materials Project"}, {"formula": "Ba3Zn2Sn4", "space_group": "C2/m", "share_of_atoms": 0.191, "formation_energy_eV_per_atom": -0.663, "structure_is_from": "OQMD"}], "energy_above_that_mixture_meV_per_atom": 82}, "structure": {"cell": {"a": 8.236, "c": 4.602}, "sites": [["Ba", "2c", "1/3", "2/3", 0], ["Zn", "3f", 0.1752, 0, 0], ["Zn", "3g", 0.6973, 0, 0.5], ["Sn", "3g", 0.3512, 0, 0.5]], "relaxed_in": "r²SCAN", "before_relaxation": {"source": "a calculated one from the Alexandria database", "space_group": "P-62m", "cell": {"a": 8.309, "c": 4.653}, "sites": [["Ba", "2c", "1/3", "2/3", 0], ["Zn", "3f", 0.1764, 0, 0], ["Zn", "3g", 0.6984, 0, 0.5], ["Sn", "3g", 0.3537, 0, 0.5]]}}, "notes_on_the_results": {"notes": ["No lower state came from starting with parallel spins.", "Its electrons could fill whole bands, but these overlap the next by at least 1.58 eV."]}, "run_times": {"relaxation_and_ground_state": ["The learned potential PET-MAD, first guess at the structure, which DFT may not use (11 atoms): 9 s on 4 vCPUs (AMD EPYC).", "r²SCAN single point, 5 runs (11 atoms): from 23 s (200 k-points, light settings) to 35 s (396 k-points) on 4 vCPUs (Intel Xeon), summing to 2.6 min.", "r²SCAN relaxation (11 atoms, 200 k-points, 5 steps): 13 s on 16 vCPUs (AMD EPYC).", "r²SCAN single point with band energies (11 atoms, 225 k-points, bands at 88 k-points): 12 s on 16 vCPUs (AMD EPYC).", "r²SCAN single point with density of states (11 atoms, 112 k-points, 896-point k-mesh for the density of states): 31 s on 4 vCPUs (AMD EPYC).", "r²SCAN+SOC single point with density of states (11 atoms, 112 k-points, 896-point k-mesh for the density of states): 29 s on 16 vCPUs (AMD EPYC).", "Together these used 27 vCPU-minutes."]}}